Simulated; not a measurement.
{"material": "amorphous Ga₀.₇Al₀.₃O₁.₅ on 4H-SiC", "family": "amorphous insulators on GaN and silicon carbide", "design": {"channel": "4H-SiC", "host": "Ga", "guest": "Al", "share": 0.3, "nitrogen": 0}, "what": "one periodic stack of amorphous Ga₀.₇Al₀.₃O₁.₅ and 4H-SiC(0001), with two interfaces", "formula": "Al14Ga32C120H24O81Si120", "method": "Quenched from the melt with the learned potential PET-MAD, and partly relaxed in r²SCAN with the channel's inner planes held. The barriers use this stack's line-up, HSE06 edges for the channel, and dielectric-dependent PBE0 edges for the vibrating glass. The channel is two mirrored halves, whose backs are capped with hydrogen and face each other across a gap.", "check_against_measurements": {"summary": "Barriers for holes were compared with 18 photoemission values from three groups, mostly of simple oxides on GaN. A change of insulator within one group's values was 0.63 eV off, against 1.03 eV for predicting no change, but among the metal oxides alone it was hardly better than predicting no change. Barriers for electrons failed the same check (1.6 eV off, no better than no change), and oxynitrides, the interface's own dipole and the other properties are unchecked.", "properties": {"barrier for holes": {"bar": "missed, with an error in a change of 0.63 eV, where 0.5 was allowed and predicting no change gives 1.03", "least_change_taken_as_resolved": "0.65 eV"}}, "failed": {"barrier for electrons": "an error in a change of 1.63 eV, against a bar of 0.50 and 1.60 for predicting no change"}}, "known_limit": "Against 12 measured cases on GaN and SiC, ten of this method's conduction edges were within about 0.8 eV, as often high as low. MgO's was about 3 eV too low, and that of an oxide of Al and Ti 1.5 eV too high. So a change in the barrier for electrons between insulators was no better than predicting none.", "caveats": ["By our own rule, a cell is partly crystallised if its cations' strongest Bragg peak is over half a perfect crystal's. Glassy ones have 0.15 to 0.4 of it, and some lie between.", "The hybrid's gaps of these glasses can miss those of real films by about 2 eV either way. Silica's is 9.9 eV against a measured 8.9 (Afanas'ev and Stesmans, 2000), and MgO's barriers on GaN are 2.3 eV for holes and 0.1 for electrons, against a measured 1.2 and 2.8 (Supardan and colleagues, 2019)."], "quench_ps": 13.8, "partly_crystallised": false, "strongest_bragg_peak_of_the_cations": 0.279, "barriers_ev": {"electrons": -0.274, "holes": 2.515}, "r2scan_gap_at_one_k_point_ev": 2.206, "largest_force_left_ev_angstrom": 0.111, "structure_from_learned_potential": {"lattice_angstrom": [[9.228, 5.328, 0.0], [-9.228, 5.328, 0.0], [0.0, 0.0, 46.913]], "sites_fractional": [["Si", 0.9971, 0.4982, 0.5854], ["Si", 0.1635, 0.8331, 0.5849], ["Si", 0.0034, 0.0021, 0.5843], ["Si", 0.1613, 0.3286, 0.5862], ["Si", 0.3371, 0.6716, 0.5861], ["Si", 0.3315, 0.1667, 0.5835], ["Si", 0.4998, 0.5018, 0.5832], ["Si", 0.6664, 0.8343, 0.5841], ["Si", 0.4946, 0.9974, 0.5836], ["Si", 0.6648, 0.3364, 0.5824], ["Si", 0.8362, 0.6684, 0.5836], ["Si", 0.8288, 0.167, 0.584], ["C", 0.1666, 0.666, 0.5725], ["C", 0.329, 0.9983, 0.5704], ["C", 0.1664, 0.1685, 0.5703], ["C", 0.3302, 0.5001, 0.5727], ["C", 0.5006, 0.8332, 0.5703], ["C", 0.4984, 0.335, 0.5702], ["C", 0.6682, 0.6688, 0.5707], ["C", 0.833, 0.0014, 0.5717], ["C", 0.6629, 0.167, 0.5708], ["C", 0.8342, 0.5012, 0.57], ["C", 1.0, 0.834, 0.5707], ["C", 0.9974, 0.3326, 0.5716], ["Si", 0.1668, 0.6664, 0.5313], ["Si", 0.332, 0.9992, 0.5305], ["Si", 0.1665, 0.1672, 0.5305], ["Si", 0.3322, 0.5, 0.5313], ["Si", 0.4998, 0.8329, 0.5305], ["Si", 0.4996, 0.3336, 0.5302], ["Si", 0.6671, 0.6673, 0.5304], ["Si", 0.8332, 0.0003, 0.5308], ["Si", 0.666, 0.1666, 0.5304], ["Si", 0.8339, 0.5003, 0.5303], ["Si", 0.0004, 0.8335, 0.5305], ["Si", 0.9996, 0.3332, 0.531], ["C", 0.1667, 0.5, 0.5172], ["C", 0.3333, 0.8333, 0.5172], ["C", 0.1667, 1.0, 0.5172], ["C", 0.3333, 0.3333, 0.5172], ["C", 0.5, 0.6667, 0.5172], ["C", 0.5, 0.1667, 0.5172], ["C", 0.6667, 0.5, 0.5172], ["C", 0.8333, 0.8333, 0.5172], ["C", 0.6667, 1.0, 0.5172], ["C", 0.8333, 0.3333, 0.5172], ["C", 0.0, 0.6667, 0.5172], ["C", 0.0, 0.1667, 0.5172], ["Si", 0.1667, 0.5, 0.4768], ["Si", 0.3333, 0.8333, 0.4768], ["Si", 0.1667, 1.0, 0.4768], ["Si", 0.3333, 0.3333, 0.4768], ["Si", 0.5, 0.6667, 0.4768], ["Si", 0.5, 0.1667, 0.4768], ["Si", 0.6667, 0.5, 0.4768], ["Si", 0.8333, 0.8333, 0.4768], ["Si", 0.6667, 1.0, 0.4768], ["Si", 0.8333, 0.3333, 0.4768], ["Si", 0.0, 0.6667, 0.4768], ["Si", 0.0, 0.1667, 0.4768], ["C", 0.1667, 0.6667, 0.4634], ["C", 0.3333, 0.0, 0.4634], ["C", 0.1667, 0.1667, 0.4634], ["C", 0.3333, 0.5, 0.4634], ["C", 0.5, 0.8333, 0.4634], ["C", 0.5, 0.3333, 0.4634], ["C", 0.6667, 0.6667, 0.4634], ["C", 0.8333, 0.0, 0.4634], ["C", 0.6667, 0.1667, 0.4634], ["C", 0.8333, 0.5, 0.4634], ["C", 0.0, 0.8333, 0.4634], ["C", 0.0, 0.3333, 0.4634], ["Si", 0.1667, 0.6667, 0.4231], ["Si", 0.3333, 0.0, 0.4231], ["Si", 0.1667, 0.1667, 0.4231], ["Si", 0.3333, 0.5, 0.4231], ["Si", 0.5, 0.8333, 0.4231], ["Si", 0.5, 0.3333, 0.4231], ["Si", 0.6667, 0.6667, 0.4231], ["Si", 0.8333, 0.0, 0.4231], ["Si", 0.6667, 0.1667, 0.4231], ["Si", 0.8333, 0.5, 0.4231], ["Si", 0.0, 0.8333, 0.4231], ["Si", 0.0, 0.3333, 0.4231], ["C", 1.0, 0.5, 0.4098], ["C", 0.1667, 0.8333, 0.4098], ["C", 0.0, 0.0, 0.4098], ["C", 0.1667, 0.3333, 0.4098], ["C", 0.3333, 0.6667, 0.4098], ["C", 0.3333, 0.1667, 0.4098], ["C", 0.5, 0.5, 0.4098], ["C", 0.6667, 0.8333, 0.4098], ["C", 0.5, 1.0, 0.4098], ["C", 0.6667, 0.3333, 0.4098], ["C", 0.8333, 0.6667, 0.4098], ["C", 0.8333, 0.1667, 0.4098], ["Si", 1.0, 0.5, 0.3695], ["Si", 0.1667, 0.8333, 0.3695], ["Si", 0.0, 0.0, 0.3695], ["Si", 0.1667, 0.3333, 0.3695], ["Si", 0.3333, 0.6667, 0.3695], ["Si", 0.3333, 0.1667, 0.3695], ["Si", 0.5, 0.5, 0.3695], ["Si", 0.6667, 0.8333, 0.3695], ["Si", 0.5, 1.0, 0.3695], ["Si", 0.6667, 0.3333, 0.3695], ["Si", 0.8333, 0.6667, 0.3695], ["Si", 0.8333, 0.1667, 0.3695], ["C", 0.1667, 0.6667, 0.356], ["C", 0.3333, 0.0, 0.356], ["C", 0.1667, 0.1667, 0.356], ["C", 0.3333, 0.5, 0.356], ["C", 0.5, 0.8333, 0.356], ["C", 0.5, 0.3333, 0.356], ["C", 0.6667, 0.6667, 0.356], ["C", 0.8333, 0.0, 0.356], ["C", 0.6667, 0.1667, 0.356], ["C", 0.8333, 0.5, 0.356], ["C", 0.0, 0.8333, 0.356], ["C", 0.0, 0.3333, 0.356], ["H", 0.1667, 0.6667, 0.3332], ["H", 0.3333, 0.0, 0.3332], ["H", 0.1667, 0.1667, 0.3332], ["H", 0.3333, 0.5, 0.3332], ["H", 0.5, 0.8333, 0.3332], ["H", 0.5, 0.3333, 0.3332], ["H", 0.6667, 0.6667, 0.3332], ["H", 0.8333, 0.0, 0.3332], ["H", 0.6667, 0.1667, 0.3332], ["H", 0.8333, 0.5, 0.3332], ["H", 0.0, 0.8333, 0.3332], ["H", 0.0, 0.3333, 0.3332], ["Si", 0.0003, 0.4986, 0.9988], ["Si", 0.1662, 0.8344, 0.9986], ["Si", 0.9977, 0.0057, 0.0017], ["Si", 0.1662, 0.3358, 0.0005], ["Si", 0.3392, 0.6728, 0.9978], ["Si", 0.3258, 0.1662, 0.998], ["Si", 0.4982, 0.4981, 0.9981], ["Si", 0.6684, 0.8373, 0.0019], ["Si", 0.5007, 0.0038, 0.0017], ["Si", 0.666, 0.3347, 0.9996], ["Si", 0.834, 0.6762, 0.9987], ["Si", 0.8328, 0.168, 0.0022], ["C", 0.1681, 0.6673, 0.0117], ["C", 0.3316, 0.0016, 0.0125], ["C", 0.1655, 0.1692, 0.0141], ["C", 0.335, 0.504, 0.0123], ["C", 0.501, 0.8365, 0.0139], ["C", 0.4976, 0.3317, 0.0122], ["C", 0.6651, 0.6671, 0.0127], ["C", 0.8316, 0.0021, 0.0153], ["C", 0.6669, 0.1706, 0.0142], ["C", 0.8337, 0.5054, 0.0113], ["C", 0.0006, 0.8371, 0.0131], ["C", 0.9992, 0.3347, 0.0143], ["Si", 0.1672, 0.6666, 0.0527], ["Si", 0.3326, 0.0004, 0.0532], ["Si", 0.1669, 0.1672, 0.0538], ["Si", 0.3339, 0.5011, 0.0529], ["Si", 0.4997, 0.8333, 0.0539], ["Si", 0.4991, 0.3327, 0.0529], ["Si", 0.6663, 0.6661, 0.0533], ["Si", 0.8331, 0.0004, 0.0547], ["Si", 0.6666, 0.1676, 0.0542], ["Si", 0.8335, 0.5014, 0.0529], ["Si", 0.0002, 0.8336, 0.0534], ["Si", 0.0002, 0.3339, 0.054], ["C", 0.1667, 0.5, 0.067], ["C", 0.3333, 0.8333, 0.067], ["C", 0.1667, 1.0, 0.067], ["C", 0.3333, 0.3333, 0.067], ["C", 0.5, 0.6667, 0.067], ["C", 0.5, 0.1667, 0.067], ["C", 0.6667, 0.5, 0.067], ["C", 0.8333, 0.8333, 0.067], ["C", 0.6667, 1.0, 0.067], ["C", 0.8333, 0.3333, 0.067], ["C", 0.0, 0.6667, 0.067], ["C", 0.0, 0.1667, 0.067], ["Si", 0.1667, 0.5, 0.1073], ["Si", 0.3333, 0.8333, 0.1073], ["Si", 0.1667, 1.0, 0.1073], ["Si", 0.3333, 0.3333, 0.1073], ["Si", 0.5, 0.6667, 0.1073], ["Si", 0.5, 0.1667, 0.1073], ["Si", 0.6667, 0.5, 0.1073], ["Si", 0.8333, 0.8333, 0.1073], ["Si", 0.6667, 1.0, 0.1073], ["Si", 0.8333, 0.3333, 0.1073], ["Si", 0.0, 0.6667, 0.1073], ["Si", 0.0, 0.1667, 0.1073], ["C", 0.1667, 0.6667, 0.1208], ["C", 0.3333, 0.0, 0.1208], ["C", 0.1667, 0.1667, 0.1208], ["C", 0.3333, 0.5, 0.1208], ["C", 0.5, 0.8333, 0.1208], ["C", 0.5, 0.3333, 0.1208], ["C", 0.6667, 0.6667, 0.1208], ["C", 0.8333, 0.0, 0.1208], ["C", 0.6667, 0.1667, 0.1208], ["C", 0.8333, 0.5, 0.1208], ["C", 0.0, 0.8333, 0.1208], ["C", 0.0, 0.3333, 0.1208], ["Si", 0.1667, 0.6667, 0.161], ["Si", 0.3333, 0.0, 0.161], ["Si", 0.1667, 0.1667, 0.161], ["Si", 0.3333, 0.5, 0.161], ["Si", 0.5, 0.8333, 0.161], ["Si", 0.5, 0.3333, 0.161], ["Si", 0.6667, 0.6667, 0.161], ["Si", 0.8333, 0.0, 0.161], ["Si", 0.6667, 0.1667, 0.161], ["Si", 0.8333, 0.5, 0.161], ["Si", 0.0, 0.8333, 0.161], ["Si", 0.0, 0.3333, 0.161], ["C", 1.0, 0.5, 0.1743], ["C", 0.1667, 0.8333, 0.1743], ["C", 0.0, 0.0, 0.1743], ["C", 0.1667, 0.3333, 0.1743], ["C", 0.3333, 0.6667, 0.1743], ["C", 0.3333, 0.1667, 0.1743], ["C", 0.5, 0.5, 0.1743], ["C", 0.6667, 0.8333, 0.1743], ["C", 0.5, 1.0, 0.1743], ["C", 0.6667, 0.3333, 0.1743], ["C", 0.8333, 0.6667, 0.1743], ["C", 0.8333, 0.1667, 0.1743], ["Si", 1.0, 0.5, 0.2147], ["Si", 0.1667, 0.8333, 0.2147], ["Si", 0.0, 0.0, 0.2147], ["Si", 0.1667, 0.3333, 0.2147], ["Si", 0.3333, 0.6667, 0.2147], ["Si", 0.3333, 0.1667, 0.2147], ["Si", 0.5, 0.5, 0.2147], ["Si", 0.6667, 0.8333, 0.2147], ["Si", 0.5, 1.0, 0.2147], ["Si", 0.6667, 0.3333, 0.2147], ["Si", 0.8333, 0.6667, 0.2147], ["Si", 0.8333, 0.1667, 0.2147], ["C", 0.1667, 0.6667, 0.2281], ["C", 0.3333, 0.0, 0.2281], ["C", 0.1667, 0.1667, 0.2281], ["C", 0.3333, 0.5, 0.2281], ["C", 0.5, 0.8333, 0.2281], ["C", 0.5, 0.3333, 0.2281], ["C", 0.6667, 0.6667, 0.2281], ["C", 0.8333, 0.0, 0.2281], ["C", 0.6667, 0.1667, 0.2281], ["C", 0.8333, 0.5, 0.2281], ["C", 0.0, 0.8333, 0.2281], ["C", 0.0, 0.3333, 0.2281], ["H", 0.1667, 0.6667, 0.2509], ["H", 0.3333, 0.0, 0.2509], ["H", 0.1667, 0.1667, 0.2509], ["H", 0.3333, 0.5, 0.2509], ["H", 0.5, 0.8333, 0.2509], ["H", 0.5, 0.3333, 0.2509], ["H", 0.6667, 0.6667, 0.2509], ["H", 0.8333, 0.0, 0.2509], ["H", 0.6667, 0.1667, 0.2509], ["H", 0.8333, 0.5, 0.2509], ["H", 0.0, 0.8333, 0.2509], ["H", 0.0, 0.3333, 0.2509], ["O", 0.9003, 0.0492, 0.6644], ["O", 0.5004, 0.6059, 0.7592], ["O", 0.3014, 0.1647, 0.9638], ["O", 0.7591, 0.4116, 0.7173], ["O", 0.2334, 0.6337, 0.8419], ["O", 0.6506, 0.6568, 0.8116], ["Ga", 0.857, 0.3115, 0.7052], ["Ga", 0.4387, 0.3867, 0.9312], ["O", 0.6811, 0.8505, 0.9665], ["Ga", 0.7106, 0.4003, 0.7567], ["Al", 0.7968, 0.7101, 0.7871], ["O", 0.322, 0.6411, 0.7215], ["Al", 0.7684, 0.755, 0.8412], ["O", 0.9687, 0.1485, 0.768], ["O", 0.7874, 0.1375, 0.7236], ["O", 0.7479, 0.2247, 0.671], ["Ga", 0.8818, 0.1157, 0.8368], ["O", 0.3919, 0.5081, 0.9073], ["O", 0.5235, 0.3458, 0.6636], ["O", 0.9758, 0.0097, 0.9672], ["Al", 0.9242, 0.2815, 0.7843], ["O", 0.2799, 0.2369, 0.9127], ["O", 0.609, 0.9163, 0.7563], ["Al", 0.3984, 0.783, 0.8442], ["O", 0.8539, 0.8736, 0.769], ["O", 0.9708, 0.8084, 0.6732], ["O", 0.248, 0.3522, 0.7359], ["O", 0.3793, 0.0181, 0.6633], ["O", 0.4951, 0.281, 0.8657], ["Ga", 0.6175, 0.0976, 0.7463], ["O", 0.166, 0.8346, 0.9641], ["Ga", 0.0265, 0.7702, 0.9376], ["O", 0.7942, 0.9192, 0.8547], ["O", 0.3328, 0.1702, 0.6176], ["O", 0.4606, 0.9738, 0.8379], ["Ga", 0.8161, 0.3464, 0.6394], ["O", 0.7961, 0.5788, 0.7678], ["Ga", 0.8869, 0.8987, 0.6893], ["O", 0.6704, 0.3223, 0.9639], ["O", 0.6644, 0.8338, 0.6201], ["O", 0.4783, 0.9827, 0.6175], ["Ga", 0.4473, 0.1314, 0.8446], ["O", 0.0687, 0.4155, 0.8812], ["Al", 0.3732, 0.1713, 0.6527], ["Al", 0.9963, 0.7022, 0.6482], ["O", 0.0638, 0.4357, 0.7034], ["O", 0.3539, 0.5466, 0.668], ["O", 0.7999, 0.4324, 0.8663], ["Al", 0.1684, 0.4721, 0.737], ["O", 0.9886, 0.0303, 0.7188], ["Ga", 0.3889, 0.4024, 0.6798], ["O", 0.8123, 0.1689, 0.6197], ["Ga", 0.5121, 0.6691, 0.6427], ["O", 0.475, 0.0421, 0.7779], ["Ga", 0.5512, 0.6564, 0.8912], ["Ga", 0.0795, 0.1512, 0.6437], ["O", 0.9192, 0.8082, 0.8166], ["Al", 0.8296, 0.8576, 0.9436], ["Ga", 0.2236, 0.596, 0.6845], ["Ga", 0.2003, 0.3449, 0.8941], ["O", 0.8297, 0.1685, 0.9669], ["O", 0.3373, 0.1615, 0.8179], ["Al", 0.3281, 0.8554, 0.6399], ["O", 0.518, 0.0084, 0.9666], ["Al", 0.6499, 0.4384, 0.8764], ["O", 0.6689, 0.3544, 0.6177], ["Ga", 0.6786, 0.4858, 0.6914], ["O", 0.5099, 0.4598, 0.712], ["Al", 0.2474, 0.2675, 0.824], ["Ga", 0.4661, 0.6014, 0.7991], ["Ga", 0.5502, 0.0588, 0.6831], ["Ga", 0.694, 0.9545, 0.8857], ["Ga", 0.9954, 0.3193, 0.9462], ["O", 0.5041, 0.4935, 0.9638], ["O", 0.6051, 0.996, 0.9186], ["O", 0.0122, 0.001, 0.6184], ["Ga", 0.3741, 0.1386, 0.7799], ["O", 0.6668, 0.6136, 0.8674], ["O", 0.4717, 0.7712, 0.8103], ["O", 0.822, 0.5137, 0.6612], ["O", 0.511, 0.79, 0.8731], ["Ga", 0.0043, 0.989, 0.7942], ["O", 0.1455, 0.3133, 0.6208], ["Al", 0.6734, 0.5159, 0.6372], ["O", 0.5068, 0.0973, 0.7173], ["O", 0.1585, 0.8224, 0.6204], ["Ga", 0.7875, 0.4633, 0.9347], ["O", 0.7127, 0.8307, 0.7139], ["O", 0.0016, 0.9181, 0.923], ["O", 0.8173, 0.3061, 0.9219], ["O", 0.762, 0.0822, 0.8057], ["O", 0.1549, 0.3296, 0.9661], ["O", 0.9815, 0.4901, 0.6206], ["O", 0.3673, 0.6976, 0.9632], ["O", 0.2412, 0.2121, 0.6691], ["Ga", 0.131, 0.1194, 0.9387], ["O", 0.7959, 0.1427, 0.8701], ["Ga", 0.1148, 0.1608, 0.7439], ["O", 0.0542, 0.434, 0.7645], ["Ga", 0.6733, 0.1547, 0.9445], ["O", 0.0358, 0.2178, 0.919], ["O", 0.3597, 0.6963, 0.6215], ["O", 0.3314, 0.4099, 0.7987], ["O", 0.0595, 0.12, 0.8233], ["O", 0.839, 0.7042, 0.9631], ["Ga", 0.5241, 0.8495, 0.9465], ["Al", 0.4344, 0.4264, 0.747], ["Al", 0.1292, 0.4511, 0.8451], ["O", 0.1826, 0.7125, 0.6638], ["O", 0.6953, 0.8103, 0.914], ["O", 0.84, 0.6607, 0.6188], ["O", 0.5653, 0.9084, 0.6663], ["O", 0.6205, 0.4338, 0.9147], ["O", 0.5198, 0.5179, 0.6182], ["O", 0.1812, 0.073, 0.7696], ["Ga", 0.8182, 0.988, 0.742], ["O", 0.9897, 0.4764, 0.9641], ["O", 0.6441, 0.6218, 0.6645], ["Ga", 0.7323, 0.0037, 0.6443], ["O", 0.2358, 0.36, 0.854], ["Ga", 0.8712, 0.3325, 0.8828], ["Ga", 0.5298, 0.7468, 0.732], ["Ga", 0.5701, 0.9629, 0.7986], ["O", 0.9397, 0.6099, 0.9174], ["O", 0.4987, 0.316, 0.7618], ["O", 0.7523, 0.2646, 0.7695], ["O", 0.9864, 0.3251, 0.822]]}, "structure_after_r2scan": {"lattice_angstrom": [[9.228, 5.328, 0.0], [-9.228, 5.328, 0.0], [0.0, 0.0, 46.913]], "sites_fractional": [["Si", 0.9975, 0.4984, 0.5854], ["Si", 0.1635, 0.8313, 0.5846], ["Si", 0.0041, 0.0016, 0.5844], ["Si", 0.1624, 0.3282, 0.5861], ["Si", 0.3371, 0.6698, 0.5853], ["Si", 0.3321, 0.1647, 0.5838], ["Si", 0.4995, 0.4986, 0.5826], ["Si", 0.6671, 0.8328, 0.5835], ["Si", 0.494, 0.9953, 0.5838], ["Si", 0.6657, 0.3344, 0.5823], ["Si", 0.8345, 0.6661, 0.5838], ["Si", 0.8293, 0.1652, 0.584], ["C", 0.1666, 0.665, 0.5723], ["C", 0.3291, 0.997, 0.5704], ["C", 0.1674, 0.1676, 0.5705], ["C", 0.3305, 0.4988, 0.5724], ["C", 0.5012, 0.8324, 0.5702], ["C", 0.4987, 0.3322, 0.5702], ["C", 0.6677, 0.6668, 0.5705], ["C", 0.834, 0.0004, 0.5716], ["C", 0.6631, 0.1649, 0.571], ["C", 0.8342, 0.5002, 0.5701], ["C", 0.9992, 0.8325, 0.5711], ["C", 0.9976, 0.3322, 0.5719], ["Si", 0.1667, 0.6661, 0.5311], ["Si", 0.3319, 0.999, 0.5305], ["Si", 0.1668, 0.167, 0.5306], ["Si", 0.3322, 0.4996, 0.5311], ["Si", 0.5001, 0.8329, 0.5304], ["Si", 0.4995, 0.3329, 0.5301], ["Si", 0.6672, 0.667, 0.5303], ["Si", 0.8335, 0.0002, 0.5308], ["Si", 0.6659, 0.1661, 0.5305], ["Si", 0.8339, 0.5002, 0.5303], ["Si", 0.0002, 0.8333, 0.5306], ["Si", 0.9996, 0.3332, 0.5311], ["C", 0.1667, 0.5, 0.5172], ["C", 0.3333, 0.8333, 0.5172], ["C", 0.1667, 1.0, 0.5172], ["C", 0.3333, 0.3333, 0.5172], ["C", 0.5, 0.6667, 0.5172], ["C", 0.5, 0.1667, 0.5172], ["C", 0.6667, 0.5, 0.5172], ["C", 0.8333, 0.8333, 0.5172], ["C", 0.6667, 1.0, 0.5172], ["C", 0.8333, 0.3333, 0.5172], ["C", 0.0, 0.6667, 0.5172], ["C", 0.0, 0.1667, 0.5172], ["Si", 0.1667, 0.5, 0.4768], ["Si", 0.3333, 0.8333, 0.4768], ["Si", 0.1667, 1.0, 0.4768], ["Si", 0.3333, 0.3333, 0.4768], ["Si", 0.5, 0.6667, 0.4768], ["Si", 0.5, 0.1667, 0.4768], ["Si", 0.6667, 0.5, 0.4768], ["Si", 0.8333, 0.8333, 0.4768], ["Si", 0.6667, 1.0, 0.4768], ["Si", 0.8333, 0.3333, 0.4768], ["Si", 0.0, 0.6667, 0.4768], ["Si", 0.0, 0.1667, 0.4768], ["C", 0.1667, 0.6667, 0.4634], ["C", 0.3333, 0.0, 0.4634], ["C", 0.1667, 0.1667, 0.4634], ["C", 0.3333, 0.5, 0.4634], ["C", 0.5, 0.8333, 0.4634], ["C", 0.5, 0.3333, 0.4634], ["C", 0.6667, 0.6667, 0.4634], ["C", 0.8333, 0.0, 0.4634], ["C", 0.6667, 0.1667, 0.4634], ["C", 0.8333, 0.5, 0.4634], ["C", 0.0, 0.8333, 0.4634], ["C", 0.0, 0.3333, 0.4634], ["Si", 0.1667, 0.6667, 0.4231], ["Si", 0.3333, 0.0, 0.4231], ["Si", 0.1667, 0.1667, 0.4231], ["Si", 0.3333, 0.5, 0.4231], ["Si", 0.5, 0.8333, 0.4231], ["Si", 0.5, 0.3333, 0.4231], ["Si", 0.6667, 0.6667, 0.4231], ["Si", 0.8333, 0.0, 0.4231], ["Si", 0.6667, 0.1667, 0.4231], ["Si", 0.8333, 0.5, 0.4231], ["Si", 0.0, 0.8333, 0.4231], ["Si", 0.0, 0.3333, 0.4231], ["C", 1.0, 0.5, 0.4098], ["C", 0.1667, 0.8333, 0.4098], ["C", 0.0, 0.0, 0.4098], ["C", 0.1667, 0.3333, 0.4098], ["C", 0.3333, 0.6667, 0.4098], ["C", 0.3333, 0.1667, 0.4098], ["C", 0.5, 0.5, 0.4098], ["C", 0.6667, 0.8333, 0.4098], ["C", 0.5, 1.0, 0.4098], ["C", 0.6667, 0.3333, 0.4098], ["C", 0.8333, 0.6667, 0.4098], ["C", 0.8333, 0.1667, 0.4098], ["Si", 1.0, 0.5, 0.3695], ["Si", 0.1667, 0.8333, 0.3695], ["Si", 0.0, 0.0, 0.3695], ["Si", 0.1667, 0.3333, 0.3695], ["Si", 0.3333, 0.6667, 0.3695], ["Si", 0.3333, 0.1667, 0.3695], ["Si", 0.5, 0.5, 0.3695], ["Si", 0.6667, 0.8333, 0.3695], ["Si", 0.5, 1.0, 0.3695], ["Si", 0.6667, 0.3333, 0.3695], ["Si", 0.8333, 0.6667, 0.3695], ["Si", 0.8333, 0.1667, 0.3695], ["C", 0.1667, 0.6667, 0.356], ["C", 0.3333, 0.0, 0.356], ["C", 0.1667, 0.1667, 0.356], ["C", 0.3333, 0.5, 0.356], ["C", 0.5, 0.8333, 0.356], ["C", 0.5, 0.3333, 0.356], ["C", 0.6667, 0.6667, 0.356], ["C", 0.8333, 0.0, 0.356], ["C", 0.6667, 0.1667, 0.356], ["C", 0.8333, 0.5, 0.356], ["C", 0.0, 0.8333, 0.356], ["C", 0.0, 0.3333, 0.356], ["H", 0.1667, 0.6667, 0.3332], ["H", 0.3333, 0.0, 0.3332], ["H", 0.1667, 0.1667, 0.3332], ["H", 0.3333, 0.5, 0.3332], ["H", 0.5, 0.8333, 0.3332], ["H", 0.5, 0.3333, 0.3332], ["H", 0.6667, 0.6667, 0.3332], ["H", 0.8333, 0.0, 0.3332], ["H", 0.6667, 0.1667, 0.3332], ["H", 0.8333, 0.5, 0.3332], ["H", 0.0, 0.8333, 0.3332], ["H", 0.0, 0.3333, 0.3332], ["Si", 0.9995, 0.4962, 0.9988], ["Si", 0.1676, 0.8327, 0.9989], ["Si", 0.999, 0.004, 0.0018], ["Si", 0.1679, 0.3358, 0.0008], ["Si", 0.3391, 0.6699, 0.998], ["Si", 0.3273, 0.1652, 0.9986], ["Si", 0.5002, 0.4963, 0.9982], ["Si", 0.6694, 0.8349, 0.0017], ["Si", 0.5016, 0.0023, 0.0016], ["Si", 0.6667, 0.3315, 0.9995], ["Si", 0.8356, 0.674, 0.999], ["Si", 0.8339, 0.1656, 0.0024], ["C", 0.1679, 0.6649, 0.0117], ["C", 0.3329, 0.0003, 0.0126], ["C", 0.1663, 0.1683, 0.0141], ["C", 0.3369, 0.5027, 0.0125], ["C", 0.5018, 0.8349, 0.0136], ["C", 0.4991, 0.3301, 0.0123], ["C", 0.6664, 0.6656, 0.0127], ["C", 0.8324, 0.9998, 0.0152], ["C", 0.6678, 0.1682, 0.0142], ["C", 0.8338, 0.5031, 0.0113], ["C", 0.0022, 0.8359, 0.0132], ["C", 0.9999, 0.3334, 0.0143], ["Si", 0.167, 0.6658, 0.0527], ["Si", 0.3328, 0.0001, 0.0532], ["Si", 0.1668, 0.1669, 0.0538], ["Si", 0.3343, 0.5009, 0.053], ["Si", 0.4999, 0.833, 0.0538], ["Si", 0.4995, 0.3324, 0.053], ["Si", 0.6664, 0.6659, 0.0533], ["Si", 0.8331, 0.9999, 0.0546], ["Si", 0.6666, 0.1671, 0.0541], ["Si", 0.8333, 0.5009, 0.0529], ["Si", 0.0005, 0.8335, 0.0535], ["Si", 0.0002, 0.3336, 0.054], ["C", 0.1667, 0.5, 0.067], ["C", 0.3333, 0.8333, 0.067], ["C", 0.1667, 1.0, 0.067], ["C", 0.3333, 0.3333, 0.067], ["C", 0.5, 0.6667, 0.067], ["C", 0.5, 0.1667, 0.067], ["C", 0.6667, 0.5, 0.067], ["C", 0.8333, 0.8333, 0.067], ["C", 0.6667, 1.0, 0.067], ["C", 0.8333, 0.3333, 0.067], ["C", 0.0, 0.6667, 0.067], ["C", 0.0, 0.1667, 0.067], ["Si", 0.1667, 0.5, 0.1073], ["Si", 0.3333, 0.8333, 0.1073], ["Si", 0.1667, 1.0, 0.1073], ["Si", 0.3333, 0.3333, 0.1073], ["Si", 0.5, 0.6667, 0.1073], ["Si", 0.5, 0.1667, 0.1073], ["Si", 0.6667, 0.5, 0.1073], ["Si", 0.8333, 0.8333, 0.1073], ["Si", 0.6667, 1.0, 0.1073], ["Si", 0.8333, 0.3333, 0.1073], ["Si", 0.0, 0.6667, 0.1073], ["Si", 0.0, 0.1667, 0.1073], ["C", 0.1667, 0.6667, 0.1208], ["C", 0.3333, 0.0, 0.1208], ["C", 0.1667, 0.1667, 0.1208], ["C", 0.3333, 0.5, 0.1208], ["C", 0.5, 0.8333, 0.1208], ["C", 0.5, 0.3333, 0.1208], ["C", 0.6667, 0.6667, 0.1208], ["C", 0.8333, 0.0, 0.1208], ["C", 0.6667, 0.1667, 0.1208], ["C", 0.8333, 0.5, 0.1208], ["C", 0.0, 0.8333, 0.1208], ["C", 0.0, 0.3333, 0.1208], ["Si", 0.1667, 0.6667, 0.161], ["Si", 0.3333, 0.0, 0.161], ["Si", 0.1667, 0.1667, 0.161], ["Si", 0.3333, 0.5, 0.161], ["Si", 0.5, 0.8333, 0.161], ["Si", 0.5, 0.3333, 0.161], ["Si", 0.6667, 0.6667, 0.161], ["Si", 0.8333, 0.0, 0.161], ["Si", 0.6667, 0.1667, 0.161], ["Si", 0.8333, 0.5, 0.161], ["Si", 0.0, 0.8333, 0.161], ["Si", 0.0, 0.3333, 0.161], ["C", 1.0, 0.5, 0.1743], ["C", 0.1667, 0.8333, 0.1743], ["C", 0.0, 0.0, 0.1743], ["C", 0.1667, 0.3333, 0.1743], ["C", 0.3333, 0.6667, 0.1743], ["C", 0.3333, 0.1667, 0.1743], ["C", 0.5, 0.5, 0.1743], ["C", 0.6667, 0.8333, 0.1743], ["C", 0.5, 1.0, 0.1743], ["C", 0.6667, 0.3333, 0.1743], ["C", 0.8333, 0.6667, 0.1743], ["C", 0.8333, 0.1667, 0.1743], ["Si", 1.0, 0.5, 0.2147], ["Si", 0.1667, 0.8333, 0.2147], ["Si", 0.0, 0.0, 0.2147], ["Si", 0.1667, 0.3333, 0.2147], ["Si", 0.3333, 0.6667, 0.2147], ["Si", 0.3333, 0.1667, 0.2147], ["Si", 0.5, 0.5, 0.2147], ["Si", 0.6667, 0.8333, 0.2147], ["Si", 0.5, 1.0, 0.2147], ["Si", 0.6667, 0.3333, 0.2147], ["Si", 0.8333, 0.6667, 0.2147], ["Si", 0.8333, 0.1667, 0.2147], ["C", 0.1667, 0.6667, 0.2281], ["C", 0.3333, 0.0, 0.2281], ["C", 0.1667, 0.1667, 0.2281], ["C", 0.3333, 0.5, 0.2281], ["C", 0.5, 0.8333, 0.2281], ["C", 0.5, 0.3333, 0.2281], ["C", 0.6667, 0.6667, 0.2281], ["C", 0.8333, 0.0, 0.2281], ["C", 0.6667, 0.1667, 0.2281], ["C", 0.8333, 0.5, 0.2281], ["C", 0.0, 0.8333, 0.2281], ["C", 0.0, 0.3333, 0.2281], ["H", 0.1667, 0.6667, 0.2509], ["H", 0.3333, 0.0, 0.2509], ["H", 0.1667, 0.1667, 0.2509], ["H", 0.3333, 0.5, 0.2509], ["H", 0.5, 0.8333, 0.2509], ["H", 0.5, 0.3333, 0.2509], ["H", 0.6667, 0.6667, 0.2509], ["H", 0.8333, 0.0, 0.2509], ["H", 0.6667, 0.1667, 0.2509], ["H", 0.8333, 0.5, 0.2509], ["H", 0.0, 0.8333, 0.2509], ["H", 0.0, 0.3333, 0.2509], ["O", 0.9144, 0.0502, 0.6653], ["O", 0.5173, 0.5905, 0.7591], ["O", 0.3062, 0.1648, 0.9641], ["O", 0.7804, 0.3887, 0.7196], ["O", 0.2513, 0.6188, 0.8412], ["O", 0.67, 0.6419, 0.8119], ["Ga", 0.878, 0.2924, 0.7059], ["Ga", 0.4489, 0.3763, 0.9322], ["O", 0.6824, 0.8457, 0.9661], ["Ga", 0.7315, 0.3838, 0.7589], ["Al", 0.8181, 0.6952, 0.7881], ["O", 0.338, 0.63, 0.7222], ["Al", 0.7853, 0.74, 0.8419], ["O", 0.9879, 0.1308, 0.7688], ["O", 0.8066, 0.1208, 0.7243], ["O", 0.7593, 0.2265, 0.6721], ["Ga", 0.8995, 0.0994, 0.8378], ["O", 0.4052, 0.4994, 0.9077], ["O", 0.5375, 0.3314, 0.6636], ["O", 0.9792, 0.0084, 0.9671], ["Al", 0.9427, 0.2634, 0.7851], ["O", 0.2907, 0.2273, 0.9128], ["O", 0.627, 0.902, 0.7568], ["Al", 0.4163, 0.7682, 0.8442], ["O", 0.8739, 0.8569, 0.7694], ["O", 0.9776, 0.8029, 0.6713], ["O", 0.2683, 0.3388, 0.737], ["O", 0.3839, 0.0118, 0.6643], ["O", 0.5068, 0.2626, 0.8674], ["Ga", 0.6364, 0.0831, 0.7465], ["O", 0.1704, 0.8328, 0.9643], ["Ga", 0.0318, 0.7639, 0.9378], ["O", 0.8097, 0.9045, 0.8548], ["O", 0.3338, 0.1639, 0.618], ["O", 0.4766, 0.9587, 0.838], ["Ga", 0.8194, 0.341, 0.6391], ["O", 0.8171, 0.5636, 0.7688], ["Ga", 0.9019, 0.8953, 0.6891], ["O", 0.6743, 0.3157, 0.9639], ["O", 0.6673, 0.8305, 0.6195], ["O", 0.4743, 0.9768, 0.6177], ["Ga", 0.4666, 0.1173, 0.8456], ["O", 0.0817, 0.4074, 0.8813], ["Al", 0.3779, 0.1657, 0.653], ["Al", 0.9972, 0.692, 0.6466], ["O", 0.0804, 0.4241, 0.7042], ["O", 0.3518, 0.542, 0.667], ["O", 0.8071, 0.4132, 0.8655], ["Al", 0.1879, 0.4579, 0.7374], ["O", 0.0072, 0.0178, 0.7192], ["Ga", 0.4264, 0.4251, 0.6774], ["O", 0.8145, 0.1654, 0.62], ["Ga", 0.5061, 0.6648, 0.6406], ["O", 0.4938, 0.0286, 0.7782], ["Ga", 0.5685, 0.6457, 0.8923], ["Ga", 0.0958, 0.1567, 0.6437], ["O", 0.9376, 0.7932, 0.8175], ["Al", 0.8377, 0.8544, 0.9443], ["Ga", 0.2307, 0.5918, 0.6854], ["Ga", 0.2126, 0.3367, 0.8951], ["O", 0.8331, 0.1641, 0.9669], ["O", 0.3595, 0.151, 0.8187], ["Al", 0.3252, 0.8494, 0.6397], ["O", 0.5196, 0.0059, 0.9663], ["Al", 0.6615, 0.424, 0.8775], ["O", 0.6732, 0.3515, 0.6177], ["Ga", 0.6839, 0.4303, 0.6928], ["O", 0.5328, 0.4441, 0.7116], ["Al", 0.2664, 0.2545, 0.8254], ["Ga", 0.4859, 0.5868, 0.7994], ["Ga", 0.5581, 0.0506, 0.6825], ["Ga", 0.7085, 0.9416, 0.8865], ["Ga", 0.9996, 0.3126, 0.9466], ["O", 0.5095, 0.49, 0.9639], ["O", 0.6147, 0.9854, 0.9189], ["O", 0.0141, 0.0037, 0.6187], ["Ga", 0.3931, 0.1253, 0.7806], ["O", 0.68, 0.599, 0.8679], ["O", 0.4918, 0.7572, 0.8104], ["O", 0.8189, 0.5065, 0.6621], ["O", 0.527, 0.7771, 0.8734], ["Ga", 0.0232, 0.9748, 0.7948], ["O", 0.1477, 0.315, 0.6207], ["Al", 0.672, 0.5106, 0.6379], ["O", 0.5261, 0.0875, 0.7178], ["O", 0.1575, 0.8166, 0.6204], ["Ga", 0.8026, 0.4571, 0.936], ["O", 0.7289, 0.8191, 0.7141], ["O", 0.0123, 0.9148, 0.9235], ["O", 0.8265, 0.2979, 0.9217], ["O", 0.7813, 0.0652, 0.8062], ["O", 0.1604, 0.3363, 0.9665], ["O", 0.9823, 0.4955, 0.6211], ["O", 0.3656, 0.6923, 0.9632], ["O", 0.26, 0.2244, 0.6684], ["Ga", 0.1394, 0.1107, 0.9387], ["O", 0.8138, 0.1288, 0.8709], ["Ga", 0.1349, 0.1464, 0.7445], ["O", 0.0707, 0.4143, 0.7648], ["Ga", 0.678, 0.1478, 0.9443], ["O", 0.0474, 0.2125, 0.9197], ["O", 0.3585, 0.6928, 0.6208], ["O", 0.3503, 0.3969, 0.8004], ["O", 0.0796, 0.1052, 0.8241], ["O", 0.8452, 0.702, 0.9633], ["Ga", 0.5226, 0.8456, 0.9476], ["Al", 0.4565, 0.4126, 0.7463], ["Al", 0.145, 0.4369, 0.8454], ["O", 0.1877, 0.7067, 0.6643], ["O", 0.7163, 0.8034, 0.9133], ["O", 0.8363, 0.6554, 0.6192], ["O", 0.5821, 0.9077, 0.6662], ["O", 0.6316, 0.4237, 0.9155], ["O", 0.5174, 0.5092, 0.6175], ["O", 0.2006, 0.0569, 0.77], ["Ga", 0.8367, 0.971, 0.7428], ["O", 0.9838, 0.4707, 0.9639], ["O", 0.6155, 0.6028, 0.6635], ["Ga", 0.7482, 0.9976, 0.644], ["O", 0.2481, 0.3445, 0.8551], ["Ga", 0.8836, 0.3198, 0.8828], ["Ga", 0.5464, 0.734, 0.7324], ["Ga", 0.5889, 0.9493, 0.7991], ["O", 0.944, 0.6064, 0.9168], ["O", 0.519, 0.303, 0.7623], ["O", 0.7701, 0.2456, 0.7709], ["O", 0.0031, 0.3087, 0.8226]]}, "definitions": "The barrier for holes is the channel's valence edge less the insulator's, and that for electrons is the insulator's conduction edge less the channel's. By our own rule, the glass's valence edge passes over one filled level for every 20 anions, which in oxides usually puts it 0.2 to 0.7 eV under the highest, and with nitrogen can put it further. Its conduction edge passes over up to as many empty levels that are spread over fewer than ten atoms.", "run_times": ["r²SCAN and HSE06 on the channel's crystal (8 atoms): 8 s on 16 vCPUs (Intel Xeon).", "melt, quench and vibrations of the glass with PET-MAD, 6 runs (125 atoms): 1,262 to 3,240 s each on 4 vCPUs (AMD EPYC, Intel Xeon).", "r²SCAN relaxation of the glass in the DFT code, 6 runs (125 atoms): 113 to 561 s each on 16 vCPUs (AMD EPYC, Intel Xeon).", "levels of the glass in the DFT code, once with HSE06 and twice with dielectric-dependent PBE0, 6 runs (125 atoms): 274 to 1,217 s each on 16 vCPUs (AMD EPYC, Intel Xeon).", "melt and quench of the insulator on the channel with PET-MAD, 10 runs (295 atoms): 711 to 2,406 s each on 16 vCPUs (AMD EPYC, Intel Xeon).", "r²SCAN relaxation of the stack in the DFT code, 10 runs (391 atoms): 195 to 609 s each on 16 vCPUs (AMD EPYC, Intel Xeon)."]}